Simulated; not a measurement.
{"formula": "Ag2NiInF7", "space_group": "Imma", "property": "infrared spectrum", "method": {"name": "r²SCAN+U (U = 2.4 eV on Ni), from the harmonic vibrations at Γ and the Born charges, with those charges from Berry phases, and with the electronic permittivity in HSE06", "program": "dft", "known_error": "In our tests of r²SCAN on 200 measured infrared and Raman lines of 41 crystals, half of the frequencies were within 1.6% and nine in ten within 7%, soft ones worst, but no intensity was compared with a measurement; none of those tests was on a magnet."}, "notes": ["In our tests HSE06's electronic permittivity was 5% below the measured one in MnO, and 7 to 25% below PBEsol+U's in four oxides.", "By symmetry, the optical modes are 6Ag + 4B1g + 5B2g + 6B3g, seen in Raman spectra alone; 13B1u + 11B2u + 10B3u, seen in infrared spectra alone; and 8Au, seen in neither.", "Only a few kinds of bond are examined in naming a mode's motion, so it may also stretch others.", "The lines are at their harmonic, transverse frequencies, and a negative one is imaginary. Stability away from Γ wasn't calculated. Intensities are areas, averaged over directions and for a mole of the formula as it's written. A relative one has the largest as 100, and is null where symmetry forbids the line. Brackets give the direction of the field that is absorbed. Only the main shares of the kinetic energy are given.", "The remaining notes are on the crystal's structure and ground state.", "In our tests on five chlorides and bromides, the gap in r²SCAN with a U was up to 1.5 eV too narrow. We have tested no fluoride, whose gap may be several eV too narrow.", "r²SCAN+U can choose the wrong magnetic order, or give one to a crystal that really has none."], "caution": "Some of these results are doubtful; see the notes after them.", "structure": {"cell": {"a": 7.505, "b": 10.6, "c": 7.796}, "sites": [["Ag", "4a", 0, 0, 0], ["Ag", "4c", 0.25, 0.25, 0.25], ["Ni", "4d", 0.25, 0.25, 0.75], ["In", "4b", 0, 0, 0.5], ["F", "4e", 0, 0.25, 0.8262], ["F", "8h", 0, 0.1007, 0.2687], ["F", "16j", 0.2072, 0.1189, 0.5683]], "relaxed_in": "r²SCAN+U (U = 2.4 eV on Ni)", "starting_structure": "a calculated one from the Materials Project"}, "values": {"infrared_active_lines": 34, "strongest_line_cm-1": 483, "its_intensity_km_per_mol": 355, "total_intensity_km_per_mol": 2137, "highest_polar_longitudinal_frequency_cm-1": 546, "lines": [{"frequency_cm-1": -12, "symmetry": "B1u (∥ c)", "relative_intensity": 3, "raman_active": false, "kinetic_energy": "Ag 90%"}, {"frequency_cm-1": -7, "symmetry": "B3u (∥ a)", "relative_intensity": 0, "raman_active": false, "kinetic_energy": "Ag 98%"}, {"frequency_cm-1": 14, "symmetry": "B2u (∥ b)", "relative_intensity": 3, "raman_active": false, "kinetic_energy": "Ag 84%"}, {"frequency_cm-1": 25, "symmetry": "B1g", "relative_intensity": null, "raman_active": true, "kinetic_energy": "F 100%"}, {"frequency_cm-1": 38, "symmetry": "B1u (∥ c)", "relative_intensity": 5, "raman_active": false, "kinetic_energy": "Ag 85%"}, {"frequency_cm-1": 51, "symmetry": "Au", "relative_intensity": null, "raman_active": false, "kinetic_energy": "Ag 69%, In 18%"}, {"frequency_cm-1": 54, "symmetry": "B2u (∥ b)", "relative_intensity": 0, "raman_active": false, "kinetic_energy": "Ag 42%, In 40%, F 15%"}, {"frequency_cm-1": 58, "symmetry": "B3u (∥ a)", "relative_intensity": 0, "raman_active": false, "kinetic_energy": "Ag 76%, F 19%"}, {"frequency_cm-1": 62, "symmetry": "B1u (∥ c)", "relative_intensity": 0, "raman_active": false, "kinetic_energy": "Ag 67%, F 17%, In 17%"}, {"frequency_cm-1": 62, "symmetry": "Au", "relative_intensity": null, "raman_active": false, "kinetic_energy": "Ag 92%"}, {"frequency_cm-1": 65, "symmetry": "B2u (∥ b)", "relative_intensity": 3, "raman_active": false, "kinetic_energy": "Ag 57%, F 23%"}, {"frequency_cm-1": 86, "symmetry": "B3g", "relative_intensity": null, "raman_active": true, "kinetic_energy": "F 100%"}, {"frequency_cm-1": 91, "symmetry": "B1u (∥ c)", "relative_intensity": 5, "raman_active": false, "kinetic_energy": "Ag 37%, F 26%, Ni 20%"}, {"frequency_cm-1": 100, "symmetry": "B3u (∥ a)", "relative_intensity": 5, "raman_active": false, "kinetic_energy": "Ag 51%, F 24%, Ni 19%"}, {"frequency_cm-1": 101, "symmetry": "B3g", "relative_intensity": null, "raman_active": true, "kinetic_energy": "F 100%"}, {"frequency_cm-1": 106, "symmetry": "B3u (∥ a)", "relative_intensity": 0, "raman_active": false, "kinetic_energy": "F 48%, Ni 25%, Ag 19%"}, {"frequency_cm-1": 119, "symmetry": "Au", "relative_intensity": null, "raman_active": false, "kinetic_energy": "In 41%, Ag 26%, F 17%"}, {"frequency_cm-1": 120, "symmetry": "B1u (∥ c)", "relative_intensity": 19, "raman_active": false, "kinetic_energy": "In 50%, F 31%"}, {"frequency_cm-1": 123, "symmetry": "B2u (∥ b)", "relative_intensity": 4, "raman_active": false, "kinetic_energy": "F 55%, Ag 34%"}, {"frequency_cm-1": 141, "symmetry": "B1u (∥ c)", "relative_intensity": 1, "raman_active": false, "kinetic_energy": "F 45%, Ag 37%"}, {"frequency_cm-1": 142, "symmetry": "B2g", "relative_intensity": null, "raman_active": true, "kinetic_energy": "F 100%"}, {"frequency_cm-1": 143, "symmetry": "B2u (∥ b)", "relative_intensity": 24, "raman_active": false, "kinetic_energy": "F 48%, In 39%"}, {"frequency_cm-1": 150, "symmetry": "Ag", "relative_intensity": null, "raman_active": true, "kinetic_energy": "F 100%"}, {"frequency_cm-1": 152, "symmetry": "B1g", "relative_intensity": null, "raman_active": true, "kinetic_energy": "F 100%"}, {"frequency_cm-1": 154, "symmetry": "Au", "relative_intensity": null, "raman_active": false, "kinetic_energy": "F 92%"}, {"frequency_cm-1": 161, "symmetry": "B3u (∥ a)", "relative_intensity": 0, "raman_active": false, "kinetic_energy": "Ni 40%, In 31%, F 28%"}, {"frequency_cm-1": 171, "symmetry": "B2u (∥ b)", "relative_intensity": 0, "raman_active": false, "kinetic_energy": "F 72%, In 16%"}, {"frequency_cm-1": 172, "symmetry": "Ag", "relative_intensity": null, "raman_active": true, "kinetic_energy": "F 100%"}, {"frequency_cm-1": 179, "symmetry": "Au", "relative_intensity": null, "raman_active": false, "kinetic_energy": "F 59%, Ni 35%"}, {"frequency_cm-1": 181, "symmetry": "B1u (∥ c)", "relative_intensity": 10, "raman_active": false, "kinetic_energy": "F 55%, In 25%, Ag 17%"}, {"frequency_cm-1": 185, "symmetry": "B3g", "relative_intensity": null, "raman_active": true, "kinetic_energy": "F 100%"}, {"frequency_cm-1": 194, "symmetry": "B3u (∥ a)", "relative_intensity": 61, "raman_active": false, "kinetic_energy": "F 70%, Ni 19%"}, {"frequency_cm-1": 202, "symmetry": "B1g", "relative_intensity": null, "raman_active": true, "kinetic_energy": "F 100%"}, {"frequency_cm-1": 203, "symmetry": "B2g", "relative_intensity": null, "raman_active": true, "kinetic_energy": "F 100%"}, {"frequency_cm-1": 206, "symmetry": "Au", "relative_intensity": null, "raman_active": false, "kinetic_energy": "F 87%"}, {"frequency_cm-1": 218, "symmetry": "B3u (∥ a)", "relative_intensity": 2, "raman_active": false, "kinetic_energy": "F 75%, Ni 19%"}, {"frequency_cm-1": 229, "symmetry": "B2u (∥ b)", "relative_intensity": 44, "raman_active": false, "kinetic_energy": "F 62%, In 17%"}, {"frequency_cm-1": 237, "symmetry": "B1u (∥ c)", "relative_intensity": 5, "raman_active": false, "kinetic_energy": "F 72%, Ni 16%"}, {"frequency_cm-1": 240, "symmetry": "B2u (∥ b)", "relative_intensity": 19, "raman_active": false, "kinetic_energy": "F 88%"}, {"frequency_cm-1": 266, "symmetry": "B1u (∥ c)", "relative_intensity": 4, "raman_active": false, "kinetic_energy": "F 93%"}, {"frequency_cm-1": 266, "symmetry": "Ag", "relative_intensity": null, "raman_active": true, "kinetic_energy": "F 100%"}, {"frequency_cm-1": 267, "symmetry": "B2g", "relative_intensity": null, "raman_active": true, "kinetic_energy": "F 100%"}, {"frequency_cm-1": 288, "symmetry": "B3g", "relative_intensity": null, "raman_active": true, "kinetic_energy": "F 100%"}, {"frequency_cm-1": 290, "symmetry": "Ag", "relative_intensity": null, "raman_active": true, "kinetic_energy": "F 100%"}, {"frequency_cm-1": 298, "symmetry": "B1u (∥ c)", "relative_intensity": 12, "raman_active": false, "kinetic_energy": "Ni 60%, F 22%, In 17%"}, {"frequency_cm-1": 302, "symmetry": "B2u (∥ b)", "relative_intensity": 11, "raman_active": false, "kinetic_energy": "Ni 52%, F 34%", "motion": "stretches Ni–F"}, {"frequency_cm-1": 326, "symmetry": "Au", "relative_intensity": null, "raman_active": false, "kinetic_energy": "F 41%, Ni 35%, In 24%"}, {"frequency_cm-1": 331, "symmetry": "B3u (∥ a)", "relative_intensity": 36, "raman_active": false, "kinetic_energy": "F 41%, Ni 39%, In 20%"}, {"frequency_cm-1": 347, "symmetry": "B1u (∥ c)", "relative_intensity": 48, "raman_active": false, "kinetic_energy": "Ni 70%, F 29%", "motion": "stretches Ni–F"}, {"frequency_cm-1": 368, "symmetry": "B3g", "relative_intensity": null, "raman_active": true, "kinetic_energy": "F 100%", "motion": "stretches In–F"}, {"frequency_cm-1": 391, "symmetry": "Ag", "relative_intensity": null, "raman_active": true, "kinetic_energy": "F 100%", "motion": "stretches In–F"}, {"frequency_cm-1": 399, "symmetry": "B2g", "relative_intensity": null, "raman_active": true, "kinetic_energy": "F 100%", "motion": "stretches Ni–F"}, {"frequency_cm-1": 408, "symmetry": "B1g", "relative_intensity": null, "raman_active": true, "kinetic_energy": "F 100%", "motion": "stretches In–F and Ni–F"}, {"frequency_cm-1": 412, "symmetry": "B2u (∥ b)", "relative_intensity": 2, "raman_active": false, "kinetic_energy": "F 83%, In 16%", "motion": "stretches In–F"}, {"frequency_cm-1": 420, "symmetry": "B1u (∥ c)", "relative_intensity": 61, "raman_active": false, "kinetic_energy": "F 84%, In 15%", "motion": "stretches In–F"}, {"frequency_cm-1": 477, "symmetry": "B2u (∥ b)", "relative_intensity": 87, "raman_active": false, "kinetic_energy": "F 87%", "motion": "stretches In–F and Ni–F"}, {"frequency_cm-1": 483, "symmetry": "B3u (∥ a)", "relative_intensity": 100, "raman_active": false, "kinetic_energy": "F 81%, Ni 17%", "motion": "stretches Ni–F"}, {"frequency_cm-1": 483, "symmetry": "B1u (∥ c)", "relative_intensity": 19, "raman_active": false, "kinetic_energy": "F 87%", "motion": "stretches In–F and Ni–F"}, {"frequency_cm-1": 500, "symmetry": "Au", "relative_intensity": null, "raman_active": false, "kinetic_energy": "F 87%", "motion": "stretches In–F and Ni–F"}, {"frequency_cm-1": 516, "symmetry": "B3g", "relative_intensity": null, "raman_active": true, "kinetic_energy": "F 100%", "motion": "stretches In–F"}, {"frequency_cm-1": 517, "symmetry": "B3u (∥ a)", "relative_intensity": 5, "raman_active": false, "kinetic_energy": "F 87%", "motion": "stretches Ni–F and In–F"}, {"frequency_cm-1": 537, "symmetry": "B2g", "relative_intensity": null, "raman_active": true, "kinetic_energy": "F 100%", "motion": "stretches Ni–F"}, {"frequency_cm-1": 541, "symmetry": "Ag", "relative_intensity": null, "raman_active": true, "kinetic_energy": "F 100%", "motion": "stretches In–F and Ni–F"}]}, "ground_state": {"method": "r²SCAN+U", "program": "dft", "energy_above_hull_meV_per_atom": 12, "magnetic_order": "antiferromagnetic"}, "notes_on_the_results": {"notes": ["The second strongest line, at 477 cm⁻¹, is 87% as strong as the strongest, so a small error could make them change places.", "The Born charges, as means over directions and each element's atoms, are 1.36 for Ag, 2.18 for Ni, 3.20 for In and −1.16 for F. A line's dipole needn't follow from the mean Born charges, since their principal values run from −1.66 to −0.85 for F.", "The lowest vibration at Γ, at 12i cm⁻¹, is too near zero to tell whether the crystal would distort."]}, "run_times": {"this_property": ["r²SCAN+U finite-difference Γ-point phonons with their ground state (22 atoms, 48 k-points, spin-polarised): 9.8 min on 16 vCPUs (AMD EPYC).", "r²SCAN+U single point with Berry-phase polarisation, 22 runs (22 atoms, 4×4×4 k-mesh, spin-polarised): 16 to 42 s each on 16 vCPUs, summing to 12 min.", "HSE06 single point (22 atoms, 16 k-points, spin-polarised): 45 s on 16 vCPUs (AMD EPYC).", "HSE06 DFPT permittivity and Born charges with their ground state (22 atoms, 16 k-points, further k-points of its own for the field's response, spin-polarised): 6.1 min on 32 vCPUs (AMD EPYC).", "Together these used 9.1 vCPU-hours."]}}